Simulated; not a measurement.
{"formula": "RbLi2(NH2)3", "space_group": "Cmcm", "property": "band gap under pressure", "method": {"name": "r²SCAN+rVV10, from cells of slightly less and more volume with the shape and atoms relaxed, at 0 K", "program": "dft", "known_error": "In our tests of r²SCAN on nine mostly stiff crystals without moments, the gap's dE/d ln V was on average 1.0 eV from the measured one and its dE/dP 7 meV per GPa, though a soft crystal's error per GPa can be many times that."}, "notes": ["Its molecules, chains or layers are only weakly bound to one another, so the modulus, and any slope per GPa, is rough.", "The remaining notes are on the crystal's structure and ground state.", "The gap in r²SCAN+rVV10 is typically 20 to 30% too narrow, by our tests."], "caution": "Some of these results are doubtful; see the notes after them.", "structure": {"cell": {"a": 8.504, "b": 10.826, "c": 5.21}, "sites": [["Rb", "4c", 0, 0.2159, 0.25], ["Li", "8e", 0.3544, 0, 0], ["N", "4c", 0, 0.599, 0.25], ["N", "8g", 0.2249, 0.8979, 0.25], ["H", "8g", 0.0927, 0.6589, 0.25], ["H", "8g", 0.1144, 0.9348, 0.25], ["H", "8g", 0.202, 0.8056, 0.25]], "relaxed_in": "r²SCAN+rVV10", "starting_structure": "a calculated one from the Materials Project"}, "values": {"gap_slope_with_pressure_meV_per_GPa": 124, "gap_slope_with_log_volume_eV": -2.87, "least_direct_gap_slope_with_log_volume_eV": -2.87, "hydrostatic_bulk_modulus_GPa": 23.1}, "ground_state": {"method": "r²SCAN+rVV10", "program": "dft", "energy_above_hull_meV_per_atom": 10, "band_gap_eV": 2.6, "magnetic_order": "none"}, "notes_on_the_results": {"notes": ["With 2% less and more volume (steps of 0.02 in ln V), and the shape and atoms relaxed, the pressure changes by +0.49 and −0.43 GPa, which is a bulk modulus of 23.1 GPa. Each 1% of volume changes a by 0.31%, b by 0.36% and c by 0.33%.", "The r²SCAN+rVV10 gap changes by +58 meV when squeezed and by −57 meV when stretched, so dE/d ln V is −2.87 eV and dE/dP is 124.1 meV per GPa.", "The gap stays direct, so the least direct gap has nearly the same slope.", "Its elastic constants didn't settle whether the structure is mechanically stable, and these results are for it with its symmetry kept."]}, "run_times": {"this_property": ["r²SCAN+rVV10 relaxation in a fixed cell, 6 runs (24 atoms, 180 k-points): from 8 s (3 steps) to 17 s (6 steps) on 16 vCPUs (AMD EPYC), summing to 74 s.", "r²SCAN+rVV10 single point with band energies, 3 runs (24 atoms, 48 k-points, bands at 46 k-points): 8 to 9 s each on 16 vCPUs (AMD EPYC), summing to 26 s.", "Together these used 27 vCPU-minutes."]}}